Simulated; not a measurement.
{"formula": "NaHg2O2I", "space_group": "P6_222", "property": "band gap", "method": {"name": "HSE06, without phonons or spin–orbit coupling, but for the values that name the coupling", "program": "dft", "known_error": "In our tests on 150 semiconductors to which it gave 1 to 4 eV, HSE06 missed the measured gap by 0.3 eV on average, and was up to about 1 eV too narrow in ionic ones."}, "notes": ["The change that spin–orbit coupling makes to the gap is from HSE06 made self-consistent with it.", "In our tests on 16 gaps under 4 eV, HSE06 with the coupling was 0.2 eV narrower than measured on average, and it can be 1 eV narrower in an ionic crystal."], "structure": {"cell": {"a": 6.692, "c": 10.117}, "sites": [["Na", "3a", 0, 0, 0], ["Hg", "6f", 0.5, 0, 0.167], ["O", "6j", 0.1497, 0.2994, 0.5], ["I", "3d", 0.5, 0, 0.5]], "relaxed_in": "r²SCAN", "starting_structure": "a measured one from the Crystallography Open Database"}, "values": {"band_gap_eV": 2.55, "gap_type": "indirect", "valence_top_at": "M", "conduction_bottom_at": "Γ", "least_direct_gap_eV": 2.74, "least_direct_gap_at": "Γ", "band_gap_with_spin_orbit_eV": 2.32, "least_direct_gap_with_spin_orbit_eV": 2.63}, "ground_state": {"method": "r²SCAN", "program": "dft", "energy_above_hull_meV_per_atom": 0, "band_gap_eV": 1.86, "band_gap_with_spin_orbit_eV": 1.66, "magnetic_order": "none"}, "run_times": {"this_property": ["HSE06 single point with band energies, 2 runs (18 atoms): 43 s (18 k-points, bands at 2 k-points) and 81 s (48 k-points, bands at 4 k-points) on 16 vCPUs (AMD EPYC).", "HSE06+SOC single point with band energies (18 atoms, 18 k-points, bands at 2 k-points): 5.5 min on 16 vCPUs (AMD EPYC).", "Together these used 2.0 vCPU-hours."]}}